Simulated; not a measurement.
{"material": "amorphous Co₈₁Hf₁₀Ta₉", "nominal_atomic_percent": {"Co": 81.0, "Hf": 10.0, "Ta": 9.0}, "how_its_cells_were_made": "The learned potential PET-OMat-S 1.0 cooled 4 melts of about 100 atoms (starting temperature 1800 to 2300 K) at 15 to 18 K/ps, with its pressure corrected to DFT's, to 45% of their starting temperature, and then to 300 K in a few ps. VASP, in r²SCAN at one k-point, with collinear spin from a ferromagnetic start, then relaxed each glass's atoms and volume at 0 K. So fast a quench leaves more disorder than a real glass has, and the composition may really crystallise or unmix.", "cell": "Number 3 of 4. One cell's values scatter about the glass's.", "atoms_in_the_cell": {"Co": 81, "Hf": 10, "Ta": 9}, "structure": {"method": "A learned potential's quench, relaxed in r²SCAN by VASP.", "cubic_cell_side_angstrom": 10.76, "positions_angstrom": {"Co": [[8.49, 9.19, 0.86], [6.93, 4.78, 6.43], [5.38, 1.29, 0.36], [0.97, 0.58, 4.2], [7.75, 7.41, 2.6], [10.71, 3.08, 7.24], [7.43, 9.31, 4.56], [10.15, 1.25, 5.92], [0.74, 3.16, 0.37], [7.23, 4.89, 3.7], [2.29, 10.61, 2.2], [10.06, 7.96, 2.14], [5.51, 10.74, 8.96], [8.03, 7.45, 6.8], [2.71, 4.33, 5.09], [2.65, 4.17, 7.65], [8.09, 2.82, 7.17], [1.32, 10.01, 6.32], [0.49, 4.47, 9.18], [9.46, 7.83, 8.77], [5.85, 2.67, 2.37], [5.32, 6.52, 2.54], [2.97, 6.38, 1.75], [1.08, 1.83, 2.24], [2.52, 6.33, 6.42], [5.58, 0.51, 4.53], [4.33, 8.29, 1.13], [7.94, 0.83, 5.42], [6.13, 1.53, 6.86], [2.51, 0.24, 8.44], [2.68, 7.57, 10.28], [9.39, 7.95, 4.33], [3.32, 8.47, 3.14], [3.8, 6.48, 4.39], [5.25, 4.25, 8.41], [7.46, 4.25, 9.41], [9.76, 1.67, 3.48], [3.04, 10.45, 4.54], [8.76, 6.76, 0.09], [5.95, 8.95, 2.8], [7.67, 0.48, 10.38], [1.54, 2.43, 9.05], [1.64, 8.46, 1.51], [4.6, 0.07, 2.29], [6.71, 2.71, 4.68], [0.19, 0.69, 8.07], [0.61, 4.99, 6.26], [6.61, 7.65, 0.56], [5.0, 8.35, 9.49], [4.52, 5.14, 6.42], [7.48, 9.04, 9.29], [5.06, 4.47, 4.23], [9.25, 5.66, 2.65], [0.86, 8.99, 3.82], [4.83, 6.17, 0.07], [5.32, 3.6, 10.7], [6.05, 9.83, 0.47], [10.54, 3.82, 2.46], [8.29, 3.21, 2.52], [3.79, 6.29, 8.52], [4.99, 7.33, 6.73], [0.87, 3.08, 4.4], [9.61, 1.71, 1.09], [10.47, 10.34, 1.97], [8.09, 0.54, 8.01], [0.03, 8.44, 10.65], [2.47, 8.23, 5.29], [9.62, 10.23, 9.66], [7.43, 2.6, 0.5], [0.2, 7.46, 6.25], [6.62, 2.15, 9.06], [0.86, 9.21, 8.6], [4.51, 2.86, 6.13], [2.07, 4.19, 2.29], [4.79, 8.95, 4.92], [9.28, 4.21, 0.35], [9.09, 5.98, 5.28], [3.18, 2.1, 0.79], [4.15, 0.26, 6.53], [9.53, 10.24, 4.15], [4.33, 4.43, 1.95]], "Hf": [[6.59, 6.56, 8.74], [0.98, 6.19, 3.88], [6.34, 9.52, 6.91], [3.49, 2.2, 3.58], [2.07, 1.85, 6.39], [0.48, 5.92, 0.72], [9.5, 9.55, 6.73], [9.27, 5.28, 7.89], [2.91, 4.54, 10.28], [7.46, 0.49, 2.49]], "Ta": [[7.0, 5.14, 1.15], [0.96, 0.58, 10.67], [9.47, 2.33, 9.35], [3.27, 8.82, 7.7], [1.18, 6.64, 8.54], [9.22, 3.64, 5.02], [3.49, 10.17, 10.51], [4.06, 2.06, 8.79], [6.5, 6.95, 4.83]]}}, "density": {"method": "The volume that VASP's r²SCAN gave after the learned potential's quench.", "known_error": "Against 31 measured amorphous metals it was 3% high on average, and its root-mean-square error in a change was 9%.", "g_per_cm3": 10.9}}